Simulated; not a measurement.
{"compound": "Al2(tmeda)(Me)6", "formula": "C12H34Al2N2", "g_per_mol": 260.4, "ligands_with_charges_guessed_from_their_bond_lengths": {"tmeda": "CN(C)CCN(C)C, bound by 2 N to 2 metal atoms", "Me": "[CH3-], bound by 1 C"}, "crystal": "The start is a measured structure (Byers et al., 1992, doi:10.1107/S0108270192001495; COD 2000463). As it's used here, it's in P2_1/c and is made of molecules, with 2 C12H34Al2N2 in a primitive cell.", "method": "Plane-wave PAW DFT in VASP 6.6.1, at 520 eV, without spin–orbit coupling. rev-vdW-DF2 relaxed the crystal, with its cell and in its starting symmetry unless a mode at Γ proved clearly unstable, and the free molecule. r²SCAN-D4, r²SCAN+rVV10 and, in all but the dearest crystals, PBE0-D4 are single points on those structures. The compound is taken to stay this crystal and to evaporate whole: melting, other crystal forms, the loss of a ligand and decomposition weren't calculated, so a value doesn't show that it can be sublimed. Each molecule is in a cube that keeps it over 9 Å from its images, with a dipole correction. The crystal's k-mesh is 2×2×2 for its energies, in a primitive cell of 7.3×10.8×11.7 Å. PBE0's exact exchange is cut off at 7 Å in both phases. No larger or smaller molecule was tried in the vapour. Every method shares rev-vdW-DF2's harmonic vibrations. The crystal has no thermal expansion or disorder, which overstates the entropy of sublimation and the pressure. The gas is ideal, with one conformer and any mirror image. Above its melting point the real pressure is the liquid's, which is lower. The vibrations come from finite differences, of 0.007 Å in the gas and 0.015 Å in the crystal, in a cell of 200 atoms at one k-point, with Phonopy and no dipole–dipole correction. Imaginary modes count as real, and none as under 8 cm⁻¹. By our own approximation, each group that can turn has a weak further spring, so that its entropy tends to a free rotor's and doesn't grow without limit.", "known_errors": ["In a check against measurements, rev-vdW-DF2 met our marks for enthalpies and temperatures, but missed our mark for changes between like compounds. They're mostly halides, carbonyls, cyclopentadienyls and β-diketonates, with no amide or alkoxide. Some vibrations, single points and gases' shapes were redone after its first scores.", "On 69 measured crystals the enthalpy's mean error was 13% in rev-vdW-DF2, 13% in r²SCAN-D4, 19% in r²SCAN+rVV10 and 11% in PBE0-D4, with biases of +8%, +3%, +17% and +3%. Part of that is the measurements', as two of one compound differ by 13% on average, in the 39 that have several. In rev-vdW-DF2 the change between 92 like pairs was off by 14 kJ/mol (81% of its mean size), with the right sign in 40 of the 53 changes of 10 kJ/mol or more.", "On 29, the kelvins at which a measured pressure is reached were off by 8%, 12%, 8% and 12%, in that order of methods, and the pressures by a mean 1.0, 1.6, 1.0 and 1.7 powers of ten. For the 16 metal-organics, hypothetical packings included, log10 of the calculated pressure over the measured one averaged +1.2, +1.9, +0.1 and +2.4, and 9 M(acac)3's entropies of sublimation were 12 to 20% too high, which r²SCAN+rVV10's high enthalpies offset.", "Hypothetical packings were off by 24% in 25 enthalpies and 15% in 6 temperatures, in rev-vdW-DF2. The worst temperature, ZrBr4's, was off by -44%.", "A second DFT program, our DFT code, repeated 44 early crystals' static energies on the same structures. It differed by a mean 1.5% in r²SCAN+rVV10, but was always lower in rev-vdW-DF2: by 4 to 7% for compounds with carbon, and by up to 18% for halides.", "In small crystals, 680 eV (six tested) or finer grids (five) moved the static energies by 0.6% at most. Another 3 Å on the least vacuum and the mesh's least repeat (eleven) moved them by up to 0.3%, or 2% in SbI3. A larger cell for the vibrations moved six crystals' entropies by up to 1.6%, and their lowest optical modes by up to 7%, but in 39 whose first cell had forces of over 0.04 eV/Å it moved the entropy by up to 6%, and in 17 of those a low mode by 10 to 58%. ", "For a random 30 early molecules of over 35 atoms, a longer search of the gas's shapes, from another seed, gained at most 0.6 kJ/mol (0.3% of the static energy). "], "spin": {"net_unpaired_electrons": "0", "about": "No other spin of the crystal's own molecule was calculated."}, "sublimation": [{"change": "Al2(tmeda)(Me)6, crystal → Al2(tmeda)(Me)6, gas", "static_energy_kJ_per_mol": {"rev-vdW-DF2": 140.5, "r²SCAN-D4": 127.1, "r²SCAN+rVV10": 141.4, "PBE0-D4": 120.8, "range": "20.6 kJ/mol, 16% of their mean size"}, "enthalpy_at_298_K_kJ_per_mol": {"rev-vdW-DF2": 135.0, "r²SCAN-D4": 121.6, "r²SCAN+rVV10": 135.8, "PBE0-D4": 115.3, "range": "20.5 kJ/mol, 16% of their mean size"}, "entropy_at_298_K_and_1_bar_J_per_mol_K": 258, "zero_point_change_kJ_per_mol": -5.8}], "vapour_pressure_over_the_crystal": {"°C": [25, 100, 150, 200], "log10_Pa": {"r²SCAN-D4": [-2.8, 1.4, 3.4, 4.9], "r²SCAN+rVV10": [-5.3, -0.6, 1.6, 3.4], "PBE0-D4": [2.3, 4.2, 5.6]}, "K_at_which_it_is_133_Pa_(1_Torr)": {"rev-vdW-DF2": 433, "r²SCAN-D4": 390, "r²SCAN+rVV10": 436, "PBE0-D4": 369, "range": "67 K, 16% of their mean size"}}, "parts_of_the_first_static_energy_kJ_per_mol": {"parting_the_rigid_molecules_in_rev-vdW-DF2": 146.7, "their_relaxing_in_the_gas_in_rev-vdW-DF2": -6.1, "the_D4_term_of_r²SCAN-D4": 66.8, "the_D4_term_of_PBE0-D4": 107.3}, "in_rev-vdW-DF2": {"mean_bonds_Å": {"measured": {"Al–C": 1.967, "Al–N": 2.075}, "relaxed_crystal": {"Al–C": 1.995, "Al–N": 2.087}, "gas": {"Al–C": 1.99, "Al–N": 2.12}}, "crystal": {"density_g_per_cm3": 0.999, "short_contacts_between_molecules_Å": {"H···H": 2.2, "C···H": 2.77, "C···C": 3.73}, "lowest_optical_modes_at_Γ_cm-1": "29 41 42 49 51 52 56 61 62 65 73 75", "space_group": "P2_1/c", "hall_symbol": "-P 2ybc", "cell_Å_and_degrees": [10.781, 7.323, 12.896, 90.0, 121.728, 90.0], "fractional_sites": "Al 0.7742 0.3153 0.5227; N 0.6943 0.0625 0.5362; C 0.7831 0.0021 0.6655; C 0.7120 0.9301 0.4574; C 0.5372 0.0864 0.4954; C 0.7880 0.4587 0.6598; C 0.9641 0.2559 0.5393; C 0.6207 0.4060 0.3580; H 0.7644 0.0945 0.7230; H 0.7563 0.8612 0.6767; H 0.8991 0.0069 0.6948; H 0.8272 0.9253 0.4853; H 0.6781 0.7915 0.4658; H 0.6460 0.9744 0.3618; H 0.4815 0.1349 0.4006; H 0.5330 0.1968 0.5517; H 0.8545 0.3937 0.7503; H 0.6814 0.4926 0.6484; H 0.8416 0.5904 0.6658; H 0.0297 0.1517 0.6087; H 0.0326 0.3798 0.5652; H 0.9490 0.2080 0.4520; H 0.5188 0.4461 0.3531; H 0.6605 0.5293 0.3349; H 0.5905 0.3060 0.2841"}, "gas": {"Al2(tmeda)(Me)6": {"search": "The learned potential OrbMol-v2 relaxed 40 shaken starts, with any groups turned, and no other isomer tried. DFT relaxed the shape that it has in the crystal's start, and the potential's lowest. The second ended lower, by 0.4 kJ/mol.", "ligand_atoms_at_bonding_distance": "Al has 3 C and 1 N (×2)", "dipole_D": 0.99, "symmetry_within_0.3_Å": {"symmetry_number": 2, "is_chiral": true}, "lowest_modes_cm-1": "12 31 43 51 60 91 106 115 119 120 121 132", "structure_Å": "Al 2.159 -2.350 1.753; Al -2.012 2.362 -1.905; N 1.285 -0.454 1.383; N -1.462 0.440 -1.200; C 2.362 0.499 1.020; C 0.606 0.002 2.620; C -2.633 -0.166 -0.521; C -1.067 -0.394 -2.362; C 0.319 -0.646 0.261; C -0.323 0.645 -0.258; C 3.271 -2.621 0.125; C 3.163 -2.045 3.442; C 0.551 -3.517 1.901; C -3.709 2.000 -2.877; C -0.453 2.850 -3.043; C -2.189 3.385 -0.205; H 2.812 0.193 0.066; H 1.980 1.531 0.937; H 3.135 0.471 1.800; H 1.342 0.031 3.433; H 0.169 1.007 2.501; H -0.184 -0.715 2.884; H -2.922 0.463 0.332; H -2.420 -1.190 -0.170; H -3.469 -0.203 -1.231; H -1.875 -0.369 -3.105; H -0.889 -1.442 -2.066; H -0.158 0.022 -2.815; H -0.443 -1.348 0.629; H 0.872 -1.153 -0.544; H -0.715 1.254 0.570; H 0.419 1.258 -0.793; H 3.680 -3.648 0.143; H 4.144 -1.949 0.065; H 2.730 -2.536 -0.835; H 3.845 -1.175 3.429; H 3.807 -2.922 3.634; H 2.520 -1.941 4.333; H 0.050 -3.716 0.937; H 0.861 -4.505 2.289; H -0.221 -3.154 2.603; H -3.654 1.191 -3.627; H -4.564 1.775 -2.216; H -3.993 2.907 -3.442; H -0.374 2.254 -3.969; H -0.567 3.900 -3.367; H 0.530 2.801 -2.541; H -2.831 2.906 0.558; H -2.664 4.359 -0.421; H -1.225 3.621 0.280"}}}, "doubts": ["Some of these results are doubtful; see the notes after them."], "notes_on_the_results": {"doubts": ["Free Al2(tmeda)(Me)6 has 1 mode under 15 cm⁻¹ in size. Unless it's only a group's turning, such a mode swings too far in the harmonic model, and each may overstate the pressure two to four times."]}, "run_times": ["r²SCAN single point on a molecule, to choose its spin, in VASP (50 atoms): 50 s on 16 vCPUs (AMD EPYC).", "rev-vdW-DF2 relaxation of a crystal and its cell in VASP (100 atoms): 361 s on 16 vCPUs (AMD EPYC).", "rev-vdW-DF2 force constants of a crystal by finite differences in VASP, 2 runs (200 atoms): 5,296 to 6,023 s each on 16 vCPUs (AMD EPYC).", "phonons and free energies from the force constants, in Phonopy (100 atoms): 4 s on 4 vCPUs (AMD EPYC).", "single points on a crystal, up to r²SCAN+rVV10, in VASP (100 atoms): 210 s on 16 vCPUs (AMD EPYC).", "single points on a crystal, up to PBE0, in VASP (100 atoms): 1,001 s on 16 vCPUs (AMD EPYC).", "rev-vdW-DF2 single point on a molecule in its crystal's shape, in VASP (50 atoms): 141 s on 16 vCPUs (AMD EPYC).", "a search of a molecule's shapes, with the learned potential OrbMol-v2 (50 atoms): 131 s on 8 vCPUs (Intel Xeon).", "rev-vdW-DF2 relaxation of a molecule in VASP, 2 runs (50 atoms): 492 to 786 s each on 16 vCPUs (AMD EPYC).", "rev-vdW-DF2 force constants of a molecule by finite differences in VASP, 4 runs (50 atoms): 1,764 to 2,658 s each on 16 vCPUs (AMD EPYC, Intel Xeon).", "single points on a molecule, up to r²SCAN+rVV10, in VASP (50 atoms): 449 s on 16 vCPUs (AMD EPYC).", "single points on a molecule, up to PBE0, in VASP (50 atoms): 481 s on 16 vCPUs (AMD EPYC)."]}